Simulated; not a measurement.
{"material": "MoPt₂Si₃ on AlAs(001)", "family": "metallic compounds on III–V and II–VI semiconductors", "design": {"semiconductor": "AlAs", "face": "(001)", "contact": "MoPt2Si3"}, "name": "MoPt₂Si₃ on AlAs(001)", "semiconductor": "AlAs", "semiconductor_face": "(001)", "contact": "MoPt2Si3", "contact_structure": "relaxed from COD 1563776", "contact_space_group": "Pmc2_1", "spin": "none, so any magnetic order is left out", "terminating_element": null, "segregated_element": null, "method": "Periodic cells of alternating semiconductor and contact, each with two interfaces and its own orientation of the contact, which takes the strain. The learned potential PET-MAD chose each cell's endings and arrangement. Our DFT code then relaxed all but the semiconductor's middle in r²SCAN (PAW, 480 eV). A barrier joins r²SCAN's Fermi level to the bulk's HSE06 band edges through the electrostatic potential in that middle, with spin–orbit coupling in the valence edge. It and the interface energy are means of the cell's two interfaces. The interface energy is against the bulk semiconductor and the strained contact, whose strain energy is the learned potential's, at the chemical potentials given, which are in the middle of any range that is left free, and against the pure element for any added atoms. That with no reservoir has each cell at the potentials that favour it least, of those that the two crystals allow. A relaxation has settled once its forces are under 0.12 eV/Å and the next step promises under 0.03 eV, or once they are under 0.35 eV/Å and two steps have gained under 0.03 eV.", "check_against_measurements": {"summary": "This method failed its comparison with measurements on such contacts. Against 47 published barriers of cleanly laid contacts on III–V crystals, nearly all pure metals and two on an antimony-covered face, it was 0.30 eV off (root mean square), and 0.19 eV too low on average. The difference between two contacts on one crystal was 0.22 eV off, which is worse than the 0.17 eV of predicting none, though the difference between two semiconductors under one metal did beat that. These compounds, the ordered alloys and interface energies are unchecked. So these values are this method's, and aren't known to be a real contact's.", "properties": {}}, "notes": ["arsenic's chemical potential is against its layers as r²SCAN relaxed them, which lie much further apart than in grey arsenic", "every interface is clean and at 0 K; the search lets the outer 3 to 4 Å of each crystal mix, which for a reactive metal can take up most or all of the contact, as that may be only 11 Å thick", "the search is short and can miss the lowest arrangement, and the barriers have no image lowering or band bending", "the k-mesh is shifted to leave out the zone's centre, so states at a band's very edge aren't sampled; a negative barrier means that the Fermi level lies in the band, and its size is rough", "VASP supplied the band edges' small steps from the k-mesh to the true extrema, and the spin–orbit shift"], "electron_barrier_eV": 1.03, "hole_barrier_eV": 0.97, "hse06_band_gap_eV": 1.99, "interface_energy_J_per_m2": 0.84, "interface_energy_with_no_reservoir_J_per_m2": 2.53, "values_are": "means over the cells", "cells_without_a_result": 0, "barrier_standard_error_eV": 0.1, "barrier_standard_error_is": "from the 0.14 eV by which such a contact's cells usually scatter", "chemical_potentials_against_the_elements_eV": {"Al": -0.63, "As": -0.63, "Mo": -1.29, "Pt": -0.65, "Si": -0.43}, "cells": [{"contact_face": "(010)", "contact_strains_percent": [3.0, -2.1], "area_angstrom2": 96.7, "formula": "Al49As42Mo10Pt38Si40", "electron_barrier_eV": 1.13, "hole_barrier_eV": 0.87, "interface_energy_J_per_m2": 0.8, "rough_electron_barriers_at_the_semiconductors_upper_and_lower_faces_from_the_field_in_its_middle_eV": [1.03, 1.23], "k_mesh": [4, 4, 1], "largest_force_eV_per_angstrom": 0.067, "relaxation_settled": true, "thickest_mixed_layer_angstrom": 1.3, "contact_atoms": 88, "contact_atoms_over_3.6_angstrom_from_the_semiconductors": 53, "structure_from_the_learned_potential": {"lattice_angstrom": [[4.014, 8.028, 0.0], [-8.028, 8.028, 0.0], [-4.537, -0.015, 35.296]], "species": ["Pt", "Pt", "Pt", "Pt", "Pt", "Pt", "Pt", "Pt", "Pt", "Pt", "Si", "Si", "Si", "Si", "Si", "Si", "Si", "Si", "Si", "Si", "Pt", "Pt", "Pt", "Pt", "Pt", "Pt", "Pt", "Al", "Al", "Al", "Al", "Al", "Al", "As", "As", "As", "As", "As", "As", "Al", "Al", "Al", "Al", "Al", "Al", "As", "As", "As", "As", "As", "As", "Al", "Al", "Al", "Al", "Al", "Al", "As", "As", "As", "As", "As", "As", "Al", "Al", "Al", "Al", "Al", "Al", "As", "As", "As", "As", "As", "As", "Al", "Al", "Al", "Al", "Al", "Al", "As", "As", "As", "As", "As", "As", "Al", "Al", "Al", "Al", "Al", "Al", "As", "As", "As", "As", "As", "As", "Al", "Al", "Al", "Al", "Al", "Al", "As", "As", "As", "As", "As", "As", "Pt", "Al", "Al", "Al", "Al", "Al", "Al", "Al", "Pt", "Pt", "Pt", "Pt", "Pt", "Pt", "Pt", "Pt", "Pt", "Pt", "Si", "Si", "Si", "Si", "Si", "Si", "Si", "Si", "Si", "Si", "Pt", "Pt", "Pt", "Pt", "Pt", "Mo", "Mo", "Mo", "Mo", "Mo", "Si", "Si", "Si", "Si", "Si", "Si", "Si", "Si", "Si", "Si", "Mo", "Mo", "Mo", "Mo", "Mo", "Pt", "Pt", "Pt", "Pt", "Pt", "Si", "Si", "Si", "Si", "Si", "Si", "Si", "Si", "Si", "Si"], "cartesian_positions_angstrom": [[-2.311, 6.801, -14.815], [-1.459, 13.273, -14.761], [0.164, 2.05, -14.686], [0.888, 8.44, -14.667], [-4.714, 11.631, -14.523], [-0.191, 10.905, -14.156], [2.054, 6.024, -14.117], [-6.76, 7.595, -14.106], [-3.36, 9.271, -14.087], [-1.022, 4.472, -14.059], [-4.326, 6.913, -13.421], [-1.912, 2.185, -13.438], [-3.314, 13.132, -13.262], [1.296, 3.752, -13.207], [-1.213, 8.54, -13.142], [-1.714, 6.227, -12.467], [-3.991, 10.676, -12.205], [1.375, 7.521, -12.179], [-7.483, 8.602, -12.037], [-0.474, 11.938, -11.997], [-5.093, 8.615, -11.86], [-4.46, 14.56, -11.714], [0.433, 9.72, -11.647], [0.402, 5.442, -11.628], [-0.308, 2.66, -11.637], [-3.82, 6.005, -11.298], [-2.636, 12.288, -11.102], [-6.241, 6.71, -10.402], [-6.268, 10.096, -10.098], [-1.473, 10.112, -10.035], [-1.518, 5.85, -9.971], [-1.92, 1.958, -9.849], [2.046, 6.029, -9.826], [-2.004, 8.008, -8.749], [-2.003, 12.06, -8.57], [-5.951, 11.991, -8.523], [-6.146, 8.166, -8.46], [-1.959, 3.993, -8.458], [2.011, 8.022, -8.395], [-4.012, 8.038, -7.226], [-4.014, 4.08, -7.131], [-0.074, 8.06, -7.12], [-3.961, 11.954, -7.1], [0.065, 4.001, -7.069], [3.988, 7.998, -6.981], [0.0, 2.011, -5.636], [-0.004, 6.04, -5.692], [-0.021, 10.076, -5.706], [-4.014, 6.07, -5.713], [-3.999, 9.973, -5.685], [-4.008, 13.975, -5.664], [-2.007, 14.048, -4.257], [-6.021, 10.034, -4.257], [2.007, 6.021, -4.257], [-2.007, 2.007, -4.257], [-2.007, 6.021, -4.257], [-2.007, 10.034, -4.257], [-6.021, 8.028, -2.838], [2.007, 4.014, -2.838], [2.007, 8.028, -2.838], [-2.007, 4.014, -2.838], [-2.007, 8.028, -2.838], [-2.007, 12.041, -2.838], [-4.014, 4.014, -1.419], [-4.014, 8.028, -1.419], [-4.014, 12.041, -1.419], [0.0, 0.0, -1.419], [0.0, 4.014, -1.419], [0.0, 8.028, -1.419], [-4.014, 6.021, 0.0], [-4.014, 10.034, 0.0], [-4.014, 14.048, 0.0], [0.0, 2.007, 0.0], [0.0, 6.021, 0.0], [0.0, 10.034, 0.0], [2.007, 10.034, 1.419], [-2.007, 6.021, 1.419], [-2.007, 10.034, 1.419], [-6.021, 6.021, 1.419], [-6.021, 10.034, 1.419], [2.007, 6.021, 1.419], [-2.007, 4.014, 2.838], [-2.007, 8.028, 2.838], [-2.007, 12.041, 2.838], [-6.021, 8.028, 2.838], [2.007, 4.014, 2.838], [2.007, 8.028, 2.838], [0.0, 0.0, 4.257], [0.0, 4.014, 4.257], [0.0, 8.028, 4.257], [-4.014, 4.014, 4.257], [-4.014, 8.028, 4.257], [-4.014, 12.041, 4.257], [0.079, 2.028, 5.721], [-0.112, 6.008, 5.723], [0.049, 10.038, 5.687], [-4.011, 6.014, 5.709], [-3.976, 10.022, 5.642], [-4.056, 14.058, 5.668], [-5.924, 10.092, 7.099], [1.934, 6.022, 7.043], [-2.039, 13.96, 7.05], [-1.983, 9.919, 7.078], [-1.931, 2.123, 7.112], [-2.09, 6.001, 7.284], [-2.102, 11.937, 8.368], [1.755, 8.102, 8.354], [-2.285, 8.053, 8.651], [-1.932, 3.989, 8.76], [-5.801, 12.354, 8.838], [-6.1, 7.516, 8.956], [-5.221, 9.82, 9.328], [-0.149, 11.751, 9.778], [3.456, 7.379, 9.905], [-3.516, 12.183, 10.385], [1.738, 9.381, 10.5], [-4.527, 6.417, 10.609], [1.101, 2.962, 10.644], [-1.067, 7.594, 10.672], [2.362, 5.346, 11.271], [-1.215, 3.6, 11.305], [-3.416, 8.533, 11.281], [-2.855, 14.752, 11.483], [-0.403, 9.993, 11.522], [-0.145, 1.096, 11.874], [-1.445, 12.464, 11.933], [-2.462, 5.97, 11.992], [-4.797, 10.793, 12.013], [0.895, 7.588, 12.103], [0.036, 5.302, 12.624], [-5.581, 8.473, 12.694], [-3.197, 3.662, 12.847], [-2.398, 10.098, 12.848], [3.203, 6.839, 12.922], [-0.783, 2.788, 13.608], [-3.17, 7.607, 13.625], [-5.592, 12.399, 13.631], [-2.364, 13.984, 13.72], [0.022, 9.138, 13.782], [-6.472, 10.049, 14.294], [-0.821, 6.837, 14.354], [-3.206, 11.704, 14.359], [-4.022, 5.28, 14.407], [2.39, 8.502, 14.416], [-2.816, 2.848, 15.317], [-5.212, 7.675, 15.271], [0.405, 4.44, 15.257], [-2.032, 9.252, 15.324], [-4.423, 14.073, 15.31], [-1.195, 11.645, 15.703], [-7.609, 8.434, 15.691], [-1.986, 5.228, 15.704], [-4.436, 10.067, 15.647], [1.191, 6.825, 15.693], [-0.004, 9.258, 16.913], [-2.394, 14.055, 16.855], [-0.795, 2.822, 16.847], [-3.214, 7.634, 16.874], [-5.628, 12.455, 16.867], [2.389, 8.461, 17.274], [-4.009, 5.234, 17.279], [-6.426, 10.067, 17.233], [-0.817, 6.848, 17.284], [-3.203, 11.659, 17.262], [-2.78, 2.849, 18.258], [-5.239, 7.663, 18.195], [0.368, 4.425, 18.219], [-2.02, 9.257, 18.248], [-4.438, 14.084, 18.188], [-1.149, 11.585, 18.869], [-7.603, 8.412, 18.833], [-1.965, 5.152, 18.89], [-4.387, 9.967, 18.826], [1.229, 6.766, 18.834], [2.014, 9.208, 19.796], [-4.402, 6.034, 19.709], [1.264, 2.822, 19.742], [-1.223, 7.605, 19.772], [-3.572, 12.464, 19.72]]}, "structure_relaxed_in_r2scan": {"lattice_angstrom": [[4.014, 8.028, 0.0], [-8.028, 8.028, 0.0], [-4.527, 0.012, 35.25]], "species": ["Pt", "Pt", "Pt", "Pt", "Pt", "Pt", "Pt", "Pt", "Pt", "Pt", "Si", "Si", "Si", "Si", "Si", "Si", "Si", "Si", "Si", "Si", "Pt", "Pt", "Pt", "Pt", "Pt", "Pt", "Pt", "Al", "Al", "Al", "Al", "Al", "Al", "As", "As", "As", "As", "As", "As", "Al", "Al", "Al", "Al", "Al", "Al", "As", "As", "As", "As", "As", "As", "Al", "Al", "Al", "Al", "Al", "Al", "As", "As", "As", "As", "As", "As", "Al", "Al", "Al", "Al", "Al", "Al", "As", "As", "As", "As", "As", "As", "Al", "Al", "Al", "Al", "Al", "Al", "As", "As", "As", "As", "As", "As", "Al", "Al", "Al", "Al", "Al", "Al", "As", "As", "As", "As", "As", "As", "Al", "Al", "Al", "Al", "Al", "Al", "As", "As", "As", "As", "As", "As", "Pt", "Al", "Al", "Al", "Al", "Al", "Al", "Al", "Pt", "Pt", "Pt", "Pt", "Pt", "Pt", "Pt", "Pt", "Pt", "Pt", "Si", "Si", "Si", "Si", "Si", "Si", "Si", "Si", "Si", "Si", "Pt", "Pt", "Pt", "Pt", "Pt", "Mo", "Mo", "Mo", "Mo", "Mo", "Si", "Si", "Si", "Si", "Si", "Si", "Si", "Si", "Si", "Si", "Mo", "Mo", "Mo", "Mo", "Mo", "Pt", "Pt", "Pt", "Pt", "Pt", "Si", "Si", "Si", "Si", "Si", "Si", "Si", "Si", "Si", "Si"], "cartesian_positions_angstrom": [[-2.372, 6.76, -14.799], [-1.498, 13.266, -14.725], [0.139, 2.05, -14.652], [0.878, 8.436, -14.699], [-4.759, 11.593, -14.507], [-0.313, 10.852, -14.122], [2.04, 6.016, -14.091], [-6.762, 7.608, -14.118], [-3.376, 9.244, -14.078], [-1.022, 4.469, -14.023], [-4.342, 6.875, -13.399], [-1.998, 2.201, -13.474], [-3.351, 13.096, -13.247], [1.267, 3.75, -13.195], [-1.155, 8.542, -13.182], [-1.676, 6.295, -12.453], [-3.97, 10.66, -12.198], [1.399, 7.551, -12.122], [-7.496, 8.592, -12.024], [-0.55, 11.907, -11.952], [-5.131, 8.631, -11.9], [-4.465, 14.561, -11.714], [0.49, 9.773, -11.603], [0.437, 5.451, -11.632], [-0.368, 2.642, -11.701], [-3.804, 5.969, -11.281], [-2.688, 12.261, -11.085], [-6.243, 6.686, -10.408], [-6.289, 10.093, -10.112], [-1.412, 10.128, -9.988], [-1.436, 5.867, -9.96], [-1.901, 1.989, -9.802], [2.062, 6.061, -9.801], [-1.991, 8.016, -8.747], [-2.011, 12.034, -8.529], [-5.969, 11.994, -8.537], [-6.11, 8.159, -8.468], [-1.951, 4.022, -8.442], [2.029, 8.036, -8.368], [-3.993, 8.037, -7.218], [-4.017, 4.088, -7.127], [-0.065, 8.069, -7.113], [-3.981, 11.956, -7.097], [0.07, 4.01, -7.062], [4.016, 7.99, -6.979], [0.005, 2.012, -5.637], [0.0, 6.048, -5.683], [-0.017, 10.083, -5.696], [-4.01, 6.072, -5.703], [-4.003, 9.974, -5.68], [-4.011, 13.972, -5.656], [-2.007, 14.048, -4.257], [-6.021, 10.034, -4.257], [2.007, 6.021, -4.257], [-2.007, 2.007, -4.257], [-2.007, 6.021, -4.257], [-2.007, 10.034, -4.257], [-6.021, 8.028, -2.838], [2.007, 4.014, -2.838], [2.007, 8.028, -2.838], [-2.007, 4.014, -2.838], [-2.007, 8.028, -2.838], [-2.007, 12.041, -2.838], [-4.014, 4.014, -1.419], [-4.014, 8.028, -1.419], [-4.014, 12.041, -1.419], [0.0, 0.0, -1.419], [0.0, 4.014, -1.419], [0.0, 8.028, -1.419], [-4.014, 6.021, 0.0], [-4.014, 10.034, 0.0], [-4.014, 14.048, 0.0], [0.0, 2.007, 0.0], [0.0, 6.021, 0.0], [0.0, 10.034, 0.0], [2.007, 10.034, 1.419], [-2.007, 6.021, 1.419], [-2.007, 10.034, 1.419], [-6.021, 6.021, 1.419], [-6.021, 10.034, 1.419], [2.007, 6.021, 1.419], [-2.007, 4.014, 2.838], [-2.007, 8.028, 2.838], [-2.007, 12.041, 2.838], [-6.021, 8.028, 2.838], [2.007, 4.014, 2.838], [2.007, 8.028, 2.838], [0.0, 0.0, 4.257], [0.0, 4.014, 4.257], [0.0, 8.028, 4.257], [-4.014, 4.014, 4.257], [-4.014, 8.028, 4.257], [-4.014, 12.041, 4.257], [0.087, 2.028, 5.714], [-0.09, 6.016, 5.712], [0.06, 10.042, 5.678], [-3.996, 6.02, 5.711], [-3.984, 10.03, 5.636], [-4.034, 14.058, 5.668], [-5.923, 10.145, 7.113], [1.959, 6.025, 7.039], [-2.017, 13.965, 7.079], [-1.98, 9.926, 7.059], [-1.921, 2.13, 7.108], [-2.055, 6.051, 7.287], [-2.062, 11.928, 8.37], [1.766, 8.093, 8.342], [-2.368, 8.101, 8.622], [-1.892, 4.027, 8.719], [-5.767, 12.338, 8.817], [-6.069, 7.483, 9.013], [-5.214, 9.774, 9.338], [-0.083, 11.727, 9.77], [3.382, 7.293, 9.957], [-3.543, 12.157, 10.341], [1.747, 9.36, 10.468], [-4.494, 6.318, 10.6], [1.089, 2.852, 10.655], [-1.076, 7.584, 10.617], [2.253, 5.247, 11.317], [-1.252, 3.596, 11.291], [-3.475, 8.47, 11.377], [-2.855, 14.733, 11.468], [-0.384, 9.995, 11.51], [-0.189, 1.067, 11.904], [-1.489, 12.418, 11.958], [-2.412, 5.972, 11.982], [-4.776, 10.771, 12.023], [0.905, 7.587, 12.077], [0.023, 5.305, 12.609], [-5.622, 8.454, 12.69], [-3.198, 3.67, 12.827], [-2.383, 10.087, 12.824], [3.192, 6.801, 12.878], [-0.79, 2.746, 13.604], [-3.173, 7.56, 13.658], [-5.6, 12.356, 13.648], [-2.374, 13.942, 13.711], [0.021, 9.104, 13.779], [-6.484, 10.03, 14.286], [-0.836, 6.826, 14.346], [-3.222, 11.673, 14.354], [-4.025, 5.269, 14.381], [2.382, 8.47, 14.391], [-2.824, 2.837, 15.3], [-5.235, 7.65, 15.271], [0.385, 4.423, 15.247], [-2.035, 9.246, 15.323], [-4.45, 14.052, 15.3], [-1.211, 11.639, 15.677], [-7.631, 8.419, 15.659], [-2.006, 5.222, 15.675], [-4.454, 10.052, 15.629], [1.172, 6.823, 15.665], [-0.011, 9.248, 16.888], [-2.419, 14.042, 16.833], [-0.816, 2.816, 16.823], [-3.235, 7.642, 16.866], [-5.65, 12.436, 16.846], [2.385, 8.45, 17.243], [-4.026, 5.237, 17.246], [-6.448, 10.052, 17.201], [-0.835, 6.843, 17.257], [-3.221, 11.654, 17.248], [-2.793, 2.842, 18.25], [-5.267, 7.638, 18.185], [0.352, 4.42, 18.206], [-2.019, 9.258, 18.236], [-4.461, 14.058, 18.172], [-1.159, 11.571, 18.828], [-7.612, 8.385, 18.79], [-1.983, 5.147, 18.864], [-4.408, 9.945, 18.781], [1.226, 6.733, 18.785], [2.021, 9.19, 19.751], [-4.397, 6.021, 19.689], [1.235, 2.794, 19.686], [-1.242, 7.599, 19.752], [-3.591, 12.446, 19.736]]}}, {"contact_face": "(010)", "contact_strains_percent": [3.2, -2.3], "area_angstrom2": 96.7, "formula": "Al48As42Mo20Pt51Si61", "electron_barrier_eV": 0.93, "hole_barrier_eV": 1.06, "interface_energy_J_per_m2": 0.88, "depth_of_the_deepest_atom_whose_bonding_differs_from_the_bulks_angstrom": 4.4, "k_mesh": [6, 2, 1], "largest_force_eV_per_angstrom": 0.095, "relaxation_settled": true, "thickest_mixed_layer_angstrom": 1.3, "contact_atoms": 132, "contact_atoms_over_3.6_angstrom_from_the_semiconductors": 96, "structure_from_the_learned_potential": {"lattice_angstrom": [[4.014, 4.014, 0.0], [-12.041, 12.041, 0.0], [-2.435, 2.938, 41.671]], "species": ["Pt", "Pt", "Pt", "Pt", "Pt", "Si", "Si", "Si", "Si", "Si", "Si", "Si", "Si", "Si", "Si", "Pt", "Pt", "Pt", "Pt", "Pt", "Pt", "Pt", "Pt", "Pt", "Pt", "Al", "Si", "Al", "Al", "Al", "Al", "Al", "As", "As", "As", "As", "As", "As", "Al", "Al", "Al", "Al", "Al", "Al", "As", "As", "As", "As", "As", "As", "Al", "Al", "Al", "Al", "Al", "Al", "As", "As", "As", "As", "As", "As", "Al", "Al", "Al", "Al", "Al", "Al", "As", "As", "As", "As", "As", "As", "Al", "Al", "Al", "Al", "Al", "Al", "As", "As", "As", "As", "As", "As", "Al", "Al", "Al", "Al", "Al", "Al", "As", "As", "As", "As", "As", "As", "Al", "Al", "Al", "Al", "Al", "Al", "As", "As", "As", "As", "As", "As", "Pt", "Al", "Al", "Al", "Al", "Al", "Al", "Pt", "Pt", "Pt", "Pt", "Pt", "Pt", "Pt", "Pt", "Pt", "Pt", "Si", "Si", "Si", "Si", "Si", "Si", "Si", "Si", "Si", "Si", "Pt", "Pt", "Pt", "Pt", "Pt", "Mo", "Mo", "Mo", "Mo", "Mo", "Si", "Si", "Si", "Si", "Si", "Si", "Si", "Si", "Si", "Si", "Mo", "Mo", "Mo", "Mo", "Mo", "Pt", "Pt", "Pt", "Pt", "Pt", "Si", "Si", "Si", "Si", "Si", "Si", "Si", "Si", "Si", "Si", "Pt", "Pt", "Pt", "Pt", "Pt", "Pt", "Pt", "Pt", "Pt", "Pt", "Si", "Si", "Si", "Si", "Si", "Si", "Si", "Si", "Si", "Si", "Pt", "Pt", "Pt", "Pt", "Pt", "Mo", "Mo", "Mo", "Mo", "Mo", "Si", "Si", "Si", "Si", "Si", "Si", "Si", "Si", "Si", "Si", "Mo", "Mo", "Mo", "Mo", "Mo"], "cartesian_positions_angstrom": [[0.31, 1.873, -14.385], [-7.017, 9.195, -14.406], [-4.466, 6.658, -14.292], [-9.235, 11.467, -14.346], [-2.182, 4.445, -14.213], [-7.724, 15.478, -13.679], [-2.947, 10.75, -13.641], [1.843, 5.839, -13.571], [-0.608, 8.267, -13.523], [-5.399, 13.056, -13.552], [-5.658, 10.505, -12.884], [1.663, 3.18, -12.872], [-3.288, 8.084, -12.696], [-0.707, 5.599, -12.614], [-7.973, 12.768, -12.67], [-0.812, 3.117, -12.077], [-10.428, 12.774, -12.085], [-5.752, 8.072, -12.025], [-7.958, 10.282, -11.918], [-3.546, 5.752, -11.692], [-3.792, 10.05, -11.47], [-8.482, 14.858, -11.409], [-1.291, 7.562, -11.267], [1.348, 4.973, -11.27], [-6.023, 12.354, -11.272], [-2.803, 3.485, -10.668], [-0.334, 1.242, -10.611], [-9.974, 10.748, -10.489], [-5.559, 6.201, -10.247], [-6.205, 9.892, -10.114], [-10.144, 13.848, -9.661], [-2.382, 6.084, -9.555], [1.917, 4.055, -8.686], [-6.002, 11.962, -8.678], [-1.976, 8.26, -8.546], [-5.98, 7.987, -8.55], [-2.068, 4.015, -8.385], [-9.957, 11.852, -8.322], [-4.028, 12.019, -7.2], [3.956, 3.99, -7.157], [-7.902, 11.995, -7.092], [0.014, 4.024, -7.098], [-4.035, 8.11, -7.098], [-0.044, 8.059, -7.012], [-8.001, 9.981, -5.69], [-8.037, 14.034, -5.695], [-4.014, 6.084, -5.673], [-4.011, 10.081, -5.678], [-0.004, 1.99, -5.712], [-0.014, 6.02, -5.665], [-6.021, 6.021, -4.257], [-6.021, 10.034, -4.257], [-2.007, 2.007, -4.257], [-2.007, 6.021, -4.257], [-10.034, 10.034, -4.257], [2.007, 2.007, -4.257], [-6.021, 8.028, -2.838], [-6.021, 12.041, -2.838], [-2.007, 4.014, -2.838], [-2.007, 8.028, -2.838], [-10.034, 12.041, -2.838], [2.007, 4.014, -2.838], [-4.014, 4.014, -1.419], [-4.014, 8.028, -1.419], [0.0, 0.0, -1.419], [0.0, 4.014, -1.419], [-8.028, 8.028, -1.419], [-8.028, 12.041, -1.419], [-4.014, 6.021, 0.0], [-4.014, 10.034, 0.0], [0.0, 2.007, 0.0], [0.0, 6.021, 0.0], [-8.028, 10.034, 0.0], [-8.028, 14.048, 0.0], [-2.007, 2.007, 1.419], [-2.007, 6.021, 1.419], [-10.034, 10.034, 1.419], [2.007, 2.007, 1.419], [-6.021, 6.021, 1.419], [-6.021, 10.034, 1.419], [-2.007, 4.014, 2.838], [-2.007, 8.028, 2.838], [-10.034, 12.041, 2.838], [2.007, 4.014, 2.838], [-6.021, 8.028, 2.838], [-6.021, 12.041, 2.838], [0.0, 0.0, 4.257], [0.0, 4.014, 4.257], [-8.028, 8.028, 4.257], [-8.028, 12.041, 4.257], [-4.014, 4.014, 4.257], [-4.014, 8.028, 4.257], [-0.036, 2.011, 5.652], [-0.021, 6.026, 5.72], [-8.018, 10.03, 5.694], [-8.034, 14.033, 5.638], [-4.001, 6.013, 5.704], [-4.021, 10.058, 5.751], [-6.051, 13.937, 7.012], [1.976, 2.062, 6.992], [-2.008, 2.166, 7.123], [-6.042, 9.931, 7.189], [-5.976, 6.018, 7.171], [-2.028, 5.932, 7.199], [2.166, 4.078, 8.289], [-1.924, 7.986, 8.515], [-6.045, 7.983, 8.661], [-1.884, 3.992, 8.772], [-9.7, 12.486, 8.816], [-6.258, 11.5, 9.146], [-9.982, 10.011, 9.337], [-7.868, 15.806, 9.592], [0.064, 7.558, 10.022], [-8.081, 8.18, 10.07], [-3.186, 8.522, 10.529], [-8.044, 13.176, 10.564], [1.436, 3.9, 10.588], [-7.812, 10.724, 11.177], [-5.638, 8.404, 11.256], [-10.648, 13.372, 11.261], [-0.979, 3.664, 11.273], [-3.352, 6.072, 11.502], [0.84, 5.904, 11.87], [-3.69, 10.526, 11.945], [-8.51, 15.284, 11.922], [-1.242, 8.066, 12.077], [-5.944, 12.97, 12.032], [-9.927, 11.341, 12.627], [-5.316, 6.503, 12.712], [-0.528, 1.783, 12.657], [-2.806, 4.163, 12.83], [-7.53, 8.928, 12.8], [-0.246, 4.371, 13.511], [-7.347, 11.591, 13.499], [-5.007, 9.14, 13.532], [-9.871, 14.026, 13.531], [-2.584, 6.803, 13.659], [2.201, 4.51, 14.23], [-7.352, 14.084, 14.256], [-4.895, 11.618, 14.314], [-2.594, 9.268, 14.356], [-0.096, 6.783, 14.401], [0.26, 2.445, 15.183], [-2.14, 4.838, 15.245], [-4.552, 7.233, 15.23], [-6.932, 9.659, 15.204], [-9.343, 12.061, 15.126], [-11.884, 11.984, 15.546], [-2.187, 2.359, 15.725], [-4.647, 4.737, 15.644], [-7.016, 7.188, 15.717], [-9.441, 9.569, 15.598], [-9.85, 13.972, 16.71], [-0.208, 4.349, 16.786], [-2.64, 6.756, 16.807], [-5.024, 9.169, 16.777], [-7.451, 11.588, 16.74], [2.294, 4.43, 17.197], [-0.131, 6.859, 17.252], [-2.524, 9.262, 17.24], [-4.95, 11.679, 17.211], [-7.347, 14.09, 17.165], [0.302, 2.423, 18.144], [-2.124, 4.848, 18.175], [-4.543, 7.27, 18.183], [-6.948, 9.678, 18.144], [-9.354, 12.089, 18.12], [-11.837, 11.982, 18.797], [-2.201, 2.35, 18.823], [-4.618, 4.771, 18.85], [-7.037, 7.186, 18.83], [-9.441, 9.597, 18.796], [1.634, 3.786, 19.636], [-0.78, 6.206, 19.668], [-3.182, 8.614, 19.662], [-5.595, 11.019, 19.638], [-7.996, 13.421, 19.615], [-10.57, 13.248, 20.5], [-0.943, 3.622, 20.517], [-3.354, 6.037, 20.541], [-5.767, 8.446, 20.531], [-8.166, 10.851, 20.5], [-8.564, 15.26, 21.103], [1.065, 5.627, 21.129], [-1.358, 8.052, 21.157], [-3.76, 10.453, 21.13], [-6.158, 12.858, 21.115], [-0.369, 1.78, 21.978], [-2.782, 4.194, 22.016], [-5.199, 6.602, 22.017], [-7.605, 9.015, 22.002], [-9.998, 11.412, 21.982], [-9.831, 13.988, 22.802], [-0.21, 4.374, 22.826], [-2.618, 6.786, 22.858], [-5.029, 9.177, 22.837], [-7.41, 11.588, 22.816], [2.302, 4.438, 23.472], [-0.126, 6.865, 23.501], [-2.558, 9.301, 23.522], [-4.908, 11.651, 23.496], [-7.344, 14.082, 23.469], [0.274, 2.436, 24.402], [-2.134, 4.852, 24.446], [-4.55, 7.258, 24.462], [-6.954, 9.672, 24.444], [-9.338, 12.051, 24.402], [-11.837, 11.984, 24.858], [-2.223, 2.336, 24.854], [-4.656, 4.759, 24.881], [-7.041, 7.182, 24.946], [-9.455, 9.544, 24.845], [-9.803, 14.036, 25.862], [-0.178, 4.322, 26.002], [-2.691, 6.778, 26.08], [-4.995, 9.212, 25.974], [-7.467, 11.543, 26.061], [2.31, 4.441, 26.422], [-0.132, 6.843, 26.429], [-2.52, 9.276, 26.509], [-4.968, 11.685, 26.482], [-7.348, 14.073, 26.411]]}, "structure_relaxed_in_r2scan": {"lattice_angstrom": [[4.014, 4.014, 0.0], [-12.041, 12.041, 0.0], [-2.275, 2.924, 41.567]], "species": ["Pt", "Pt", "Pt", "Pt", "Pt", "Si", "Si", "Si", "Si", "Si", "Si", "Si", "Si", "Si", "Si", "Pt", "Pt", "Pt", "Pt", "Pt", "Pt", "Pt", "Pt", "Pt", "Pt", "Al", "Si", "Al", "Al", "Al", "Al", "Al", "As", "As", "As", "As", "As", "As", "Al", "Al", "Al", "Al", "Al", "Al", "As", "As", "As", "As", "As", "As", "Al", "Al", "Al", "Al", "Al", "Al", "As", "As", "As", "As", "As", "As", "Al", "Al", "Al", "Al", "Al", "Al", "As", "As", "As", "As", "As", "As", "Al", "Al", "Al", "Al", "Al", "Al", "As", "As", "As", "As", "As", "As", "Al", "Al", "Al", "Al", "Al", "Al", "As", "As", "As", "As", "As", "As", "Al", "Al", "Al", "Al", "Al", "Al", "As", "As", "As", "As", "As", "As", "Pt", "Al", "Al", "Al", "Al", "Al", "Al", "Pt", "Pt", "Pt", "Pt", "Pt", "Pt", "Pt", "Pt", "Pt", "Pt", "Si", "Si", "Si", "Si", "Si", "Si", "Si", "Si", "Si", "Si", "Pt", "Pt", "Pt", "Pt", "Pt", "Mo", "Mo", "Mo", "Mo", "Mo", "Si", "Si", "Si", "Si", "Si", "Si", "Si", "Si", "Si", "Si", "Mo", "Mo", "Mo", "Mo", "Mo", "Pt", "Pt", "Pt", "Pt", "Pt", "Si", "Si", "Si", "Si", "Si", "Si", "Si", "Si", "Si", "Si", "Pt", "Pt", "Pt", "Pt", "Pt", "Pt", "Pt", "Pt", "Pt", "Pt", "Si", "Si", "Si", "Si", "Si", "Si", "Si", "Si", "Si", "Si", "Pt", "Pt", "Pt", "Pt", "Pt", "Mo", "Mo", "Mo", "Mo", "Mo", "Si", "Si", "Si", "Si", "Si", "Si", "Si", "Si", "Si", "Si", "Mo", "Mo", "Mo", "Mo", "Mo"], "cartesian_positions_angstrom": [[0.173, 1.893, -14.268], [-7.124, 9.188, -14.3], [-4.627, 6.732, -14.21], [-9.458, 11.532, -14.193], [-2.286, 4.426, -14.138], [-7.926, 15.493, -13.588], [-3.073, 10.794, -13.632], [1.718, 5.881, -13.534], [-0.729, 8.324, -13.511], [-5.56, 13.078, -13.473], [-5.794, 10.543, -12.784], [1.533, 3.213, -12.733], [-3.378, 8.122, -12.658], [-0.84, 5.621, -12.553], [-8.168, 12.702, -12.548], [-0.916, 3.164, -12.013], [-10.778, 12.803, -11.871], [-5.84, 8.12, -11.972], [-8.066, 10.232, -11.822], [-3.651, 5.798, -11.621], [-3.857, 10.08, -11.468], [-8.608, 14.686, -11.349], [-1.395, 7.606, -11.261], [1.175, 5.079, -11.217], [-6.211, 12.379, -11.204], [-2.917, 3.569, -10.643], [-0.53, 1.583, -10.312], [-10.044, 10.803, -10.471], [-5.642, 6.277, -10.192], [-6.35, 9.882, -10.029], [-10.258, 13.762, -9.537], [-2.395, 6.104, -9.529], [2.034, 4.038, -8.76], [-6.014, 11.945, -8.632], [-2.002, 8.29, -8.516], [-6.003, 8.001, -8.465], [-2.076, 4.042, -8.366], [-9.942, 11.778, -8.246], [-4.048, 12.018, -7.163], [3.99, 3.987, -7.127], [-7.885, 11.982, -7.053], [0.043, 4.013, -7.172], [-4.041, 8.116, -7.072], [-0.054, 8.072, -7.004], [-8.004, 9.975, -5.66], [-8.038, 14.032, -5.677], [-4.014, 6.088, -5.655], [-4.012, 10.08, -5.652], [0.009, 2.009, -5.722], [0.001, 5.998, -5.692], [-6.021, 6.021, -4.257], [-6.021, 10.034, -4.257], [-2.007, 2.007, -4.257], [-2.007, 6.021, -4.257], [-10.034, 10.034, -4.257], [2.007, 2.007, -4.257], [-6.021, 8.028, -2.838], [-6.021, 12.041, -2.838], [-2.007, 4.014, -2.838], [-2.007, 8.028, -2.838], [-10.034, 12.041, -2.838], [2.007, 4.014, -2.838], [-4.014, 4.014, -1.419], [-4.014, 8.028, -1.419], [0.0, 0.0, -1.419], [0.0, 4.014, -1.419], [-8.028, 8.028, -1.419], [-8.028, 12.041, -1.419], [-4.014, 6.021, 0.0], [-4.014, 10.034, 0.0], [0.0, 2.007, 0.0], [0.0, 6.021, 0.0], [-8.028, 10.034, 0.0], [-8.028, 14.048, 0.0], [-2.007, 2.007, 1.419], [-2.007, 6.021, 1.419], [-10.034, 10.034, 1.419], [2.007, 2.007, 1.419], [-6.021, 6.021, 1.419], [-6.021, 10.034, 1.419], [-2.007, 4.014, 2.838], [-2.007, 8.028, 2.838], [-10.034, 12.041, 2.838], [2.007, 4.014, 2.838], [-6.021, 8.028, 2.838], [-6.021, 12.041, 2.838], [0.0, 0.0, 4.257], [0.0, 4.014, 4.257], [-8.028, 8.028, 4.257], [-8.028, 12.041, 4.257], [-4.014, 4.014, 4.257], [-4.014, 8.028, 4.257], [-0.029, 2.01, 5.652], [-0.016, 6.029, 5.705], [-8.012, 10.029, 5.684], [-8.055, 14.031, 5.629], [-4.005, 6.016, 5.69], [-4.014, 10.056, 5.732], [-6.06, 13.884, 6.974], [1.976, 2.034, 7.026], [-2.006, 2.165, 7.126], [-6.03, 9.946, 7.176], [-5.98, 6.021, 7.163], [-2.027, 5.941, 7.181], [2.157, 4.07, 8.274], [-1.909, 7.986, 8.479], [-6.026, 8.003, 8.631], [-1.862, 4.014, 8.744], [-9.681, 12.474, 8.861], [-6.241, 11.485, 9.15], [-9.956, 9.973, 9.291], [-7.866, 15.811, 9.556], [0.085, 7.572, 9.99], [-8.042, 8.14, 10.064], [-3.194, 8.52, 10.476], [-8.018, 13.182, 10.561], [1.417, 3.906, 10.578], [-7.816, 10.707, 11.162], [-5.644, 8.417, 11.249], [-10.636, 13.365, 11.323], [-0.998, 3.703, 11.282], [-3.331, 6.096, 11.517], [0.844, 5.921, 11.852], [-3.654, 10.501, 11.924], [-8.524, 15.278, 11.853], [-1.236, 8.093, 12.038], [-5.949, 13.003, 12.032], [-9.914, 11.365, 12.618], [-5.308, 6.518, 12.692], [-0.586, 1.781, 12.582], [-2.8, 4.167, 12.821], [-7.542, 8.906, 12.763], [-0.244, 4.396, 13.506], [-7.363, 11.61, 13.493], [-5.006, 9.16, 13.522], [-9.862, 14.031, 13.54], [-2.566, 6.824, 13.667], [2.244, 4.477, 14.192], [-7.361, 14.124, 14.226], [-4.903, 11.624, 14.28], [-2.569, 9.274, 14.327], [-0.127, 6.841, 14.362], [0.259, 2.456, 15.17], [-2.138, 4.844, 15.237], [-4.555, 7.254, 15.217], [-6.938, 9.659, 15.182], [-9.334, 12.068, 15.128], [-11.876, 11.996, 15.545], [-2.22, 2.334, 15.632], [-4.652, 4.751, 15.65], [-7.032, 7.176, 15.672], [-9.474, 9.55, 15.554], [-9.864, 13.974, 16.708], [-0.229, 4.343, 16.765], [-2.651, 6.747, 16.801], [-5.043, 9.163, 16.761], [-7.462, 11.571, 16.734], [2.281, 4.437, 17.159], [-0.129, 6.851, 17.217], [-2.542, 9.265, 17.218], [-4.952, 11.672, 17.181], [-7.353, 14.086, 17.141], [0.29, 2.44, 18.148], [-2.123, 4.852, 18.196], [-4.545, 7.274, 18.192], [-6.945, 9.676, 18.158], [-9.354, 12.09, 18.132], [-11.838, 11.994, 18.745], [-2.198, 2.36, 18.772], [-4.617, 4.773, 18.8], [-7.034, 7.193, 18.789], [-9.441, 9.6, 18.749], [1.649, 3.808, 19.589], [-0.762, 6.222, 19.631], [-3.173, 8.632, 19.634], [-5.583, 11.038, 19.606], [-7.985, 13.446, 19.576], [-10.591, 13.252, 20.521], [-0.95, 3.614, 20.541], [-3.371, 6.033, 20.561], [-5.772, 8.438, 20.559], [-8.18, 10.842, 20.522], [-8.578, 15.255, 21.043], [1.06, 5.615, 21.068], [-1.363, 8.036, 21.096], [-3.773, 10.451, 21.08], [-6.178, 12.854, 21.054], [-0.363, 1.796, 21.982], [-2.766, 4.21, 21.999], [-5.187, 6.619, 22.016], [-7.594, 9.033, 21.995], [-9.997, 11.434, 21.971], [-9.837, 13.999, 22.803], [-0.206, 4.374, 22.824], [-2.618, 6.779, 22.851], [-5.021, 9.187, 22.841], [-7.427, 11.594, 22.816], [2.296, 4.443, 23.432], [-0.119, 6.865, 23.443], [-2.537, 9.282, 23.474], [-4.928, 11.678, 23.445], [-7.35, 14.095, 23.421], [0.271, 2.432, 24.411], [-2.132, 4.846, 24.435], [-4.55, 7.26, 24.459], [-6.948, 9.667, 24.435], [-9.361, 12.074, 24.4], [-11.87, 11.97, 24.836], [-2.238, 2.323, 24.827], [-4.652, 4.742, 24.854], [-7.056, 7.162, 24.871], [-9.471, 9.558, 24.815], [-9.857, 14.014, 25.931], [-0.194, 4.324, 25.982], [-2.657, 6.765, 26.043], [-5.006, 9.193, 25.986], [-7.458, 11.573, 25.996], [2.296, 4.44, 26.414], [-0.12, 6.843, 26.405], [-2.515, 9.286, 26.468], [-4.942, 11.689, 26.423], [-7.358, 14.092, 26.384]]}}], "notes_on_the_results": {"notes": ["the search could add or remove atoms at the chemical potentials given, as if from a reservoir, and the interface energy includes what that gained; had the two crystals been their only source, with pure elements left over, the same cells would give 2.53 J/m², or less if those elements reacted in turn"]}, "run_times": ["structure search with the learned potential PET-MAD, 3 runs (179 to 222 atoms): 895 to 1,280 s each on 16 vCPUs (AMD EPYC, Intel Xeon).", "r²SCAN relaxation in our DFT code, 2 runs (179 to 222 atoms): 490 to 623 s each on 16 vCPUs (AMD EPYC).", "r²SCAN single point in our DFT code (179 atoms): 314 s on 60 vCPUs (AMD EPYC).", "r²SCAN single point in our DFT code (222 atoms): 167 s on 60 vCPUs (AMD EPYC)."]}